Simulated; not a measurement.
{"formula": "CoRhIrPt", "space_group": "P4mm", "property": "Mössbauer parameters", "of": {"nucleus": "193Ir"}, "method": {"name": "r²SCAN", "program": "dft", "known_error": "These runs use the DFT code's usual PAW data, as the ground state did."}, "notes": ["The hyperfine field rests on the calculated magnetic order, leaves out its orbital and dipolar parts, which can be as large, and isn't given as a value. It has hardly been tested at this nucleus, and may be several times off.", "Spin–orbit coupling is left out, which can move the gradients at and beside Ir and Pt. In our tests it moved some heavy elements' by next to nothing, and Bi's in Bi₂Se₃ by over half.", "The gradients are those of the magnetic state, whose order, uneven filling of the orbitals or slight distortion can give a site a gradient or an asymmetry that the structure's symmetry forbids.", "The remaining notes are on the crystal's structure and ground state.", "r²SCAN puts the magnetic metals Cr, Fe and Co too low in energy beside many of their compounds, so one that has been made can seem unstable, most of all where that element is among its competing phases.", "r²SCAN can give a metal moments that are too large, or that the real one lacks, and can choose the wrong order."], "values": {"sites": {"Ir": {"isomer_shift_mm_per_s": 0.61, "quadrupole_splitting_mm_per_s": 0.49, "Vzz_1e21_V_per_m2": 3.16, "asymmetry": 0, "Vzz_axis": "along c", "contact_hyperfine_field_T": null}}}, "structure": {"cell": {"a": 2.693, "c": 7.506}, "sites": [["Co", "1a", 0, 0, 0], ["Rh", "1a", 0, 0, 0.4849], ["Ir", "1b", 0.5, 0.5, 0.235], ["Pt", "1b", 0.5, 0.5, 0.756]], "relaxed_in": "r²SCAN", "starting_structure": "a calculated one from the Alexandria database"}, "ground_state": {"method": "r²SCAN", "program": "dft", "energy_above_hull_meV_per_atom": 51, "magnetic_order": "antiferromagnetic"}, "notes_on_the_results": {"notes": ["The parameters are for atoms at rest. Velocities are for the γ ray of 73 keV. The splitting has the sign of eQVzz, for the ground level's tabulated quadrupole moment Q of +751 mb (Stone, IAEA, INDC(NDS)-0833, 2021).", "At Ir the calculation gives a contact hyperfine field of size 40.8 T.", "By Löwdin's projections in the DFT code, Ir's d orbitals hold 7.91 electrons, and dxy + dx²−y² − (dxz + dyz)/2 − dz² is −0.06, with z along the axis of Vzz. These counts move charge from anions to cations, so they compare only between sites with like neighbours, and to about 0.03 electron. A positive imbalance makes Vzz more positive, but uneven p orbitals, which aren't counted, often outweigh it.", "The isomer shift is against Ir metal, from the density at the nucleus by a straight line that is fitted to the measured shifts of 7 sites. So few sites make the known error itself unsure, and five of them are complex ions, which we calculated in salts of our own choice."]}, "run_times": {"this_property": ["r²SCAN single point with electric field gradients (8 atoms, 3,600 k-points, spin-polarised): 1.9 min on 16 vCPUs (Intel Xeon).", "r²SCAN single point with electric field gradients on a coarser k-mesh as a check (8 atoms, 1,734 k-points, spin-polarised): 3.2 min on 4 vCPUs (Intel Xeon).", "r²SCAN single point (8 atoms, 1,944 k-points, spin-polarised): 66 s on 16 vCPUs (AMD EPYC).", "Together these used 62 vCPU-minutes."]}}